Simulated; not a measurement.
{"formula": "AgPS3", "space_group": "P4_2/mnm", "property": "band gap under pressure", "method": {"name": "r²SCAN+rVV10, from cells of slightly less and more volume with the shape and atoms relaxed, at 0 K", "program": "dft", "known_error": "In our tests of r²SCAN on nine mostly stiff crystals without moments, the gap's dE/d ln V was on average 1.0 eV from the measured one and its dE/dP 7 meV per GPa, though a soft crystal's error per GPa can be many times that."}, "notes": ["The remaining notes are on the crystal's structure and ground state.", "r²SCAN+rVV10 puts Cu's and Ag's filled d levels too high, so such a compound's gap is typically 0.6 to 1.1 eV too narrow, and can close."], "caution": "Some of these results are doubtful; see the notes after them.", "structure": {"cell": {"a": 5.345, "c": 16.301}, "sites": [["Ag", "4d", 0, 0.5, 0.25], ["P", "4e", 0, 0, 0.0878], ["S", "4f", 0.2074, 0.2074, 0], ["S", "8j", 0.2678, 0.2678, 0.3526]], "relaxed_in": "r²SCAN+rVV10", "starting_structure": "a guess, made by putting other elements into another crystal's structure, and relaxing or resizing it with learned potentials"}, "values": {"gap_slope_with_pressure_meV_per_GPa": -144, "gap_slope_with_log_volume_eV": 1.98, "least_direct_gap_slope_with_log_volume_eV": 0.89, "hydrostatic_bulk_modulus_GPa": 13.7}, "ground_state": {"method": "r²SCAN+rVV10", "program": "dft", "energy_above_hull_meV_per_atom": 21, "band_gap_eV": 1.69, "magnetic_order": "none"}, "notes_on_the_results": {"notes": ["With 2% less and more volume (steps of 0.02 in ln V), and the shape and atoms relaxed, the pressure changes by +0.29 and −0.26 GPa, which is a bulk modulus of 13.7 GPa. Each 1% of volume changes a by 0.63% and c by −0.26%.", "The r²SCAN+rVV10 gap changes by −39 meV when squeezed and by +40 meV when stretched, so dE/d ln V is 1.98 eV and dE/dP is −144.2 meV per GPa.", "The least direct gap changes by −17 meV when squeezed and by +18 meV when stretched, so its dE/d ln V is 0.89 eV and its dE/dP is −64.8 meV per GPa.", "A slope of under 1 eV in the volume is within the method's error, so even its sign is unsure.", "The remaining notes are on the crystal's structure and ground state.", "The crystal lies 21 meV per atom above another structure of this formula, a measured one (COD 2105351) in space group C2/m."]}, "run_times": {"this_property": ["r²SCAN+rVV10 relaxation in a fixed cell, 5 runs (20 atoms, 100 k-points): from 11 s (3 steps) to 16 s (4 steps) on 16 vCPUs (AMD EPYC), summing to 69 s.", "r²SCAN+rVV10 single point with band energies, 3 runs (20 atoms, 18 k-points): from 7 s (bands at 32 k-points) to 9 s (bands at 23 k-points) on 16 vCPUs (AMD EPYC), summing to 25 s.", "Together these used 25 vCPU-minutes."]}}